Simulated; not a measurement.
{"formula": "RhSb2", "space_group": "P2_1/c", "property": "point defect", "of": {"defect": "C on Sb's site", "site": ["Sb", "4e", 0.1552, 0.1378, 0.8252]}, "method": {"name": "r²SCAN supercell at one k-point, searched from several starting structures in PBEsol, corrected for its size, and set against HSE06's band edges", "program": "VASP 6.6.1, with our DFT code for the band edges and the permittivity, and pydefect 0.10.1 for the correction", "known_error": "Twenty-four acceptors' levels were 0.26 eV from measured ones on average, and mostly too deep; formation energies were 0.5 eV off for Schottky and Frenkel pairs, nearly all in halides, and a like calculation of neutral oxygen vacancies was 0.8 eV off; those tests had no host whose gap r²SCAN closes."}, "notes": ["This method can miss carriers that trap themselves on low-spin Co in its oxides, so it may miss one on Rh here, and a shallow level may in truth be deep."], "caution": "Some of these results are doubtful; see the notes after them.", "structure": {"cell": {"a": 6.661, "b": 6.606, "c": 6.738, "beta": 116.21}, "sites": [["Rh", "4e", 0.2288, -0.0001, 0.2133], ["Sb", "4e", 0.1552, 0.1378, 0.8252], ["Sb", "4e", 0.349, 0.6357, 0.1274]], "relaxed_in": "r²SCAN", "starting_structure": "a measured one from the Crystallography Open Database"}, "values": {"host_band_gap_eV": 0.12, "stable_charges": [1, 0], "transition_levels": [{"charges": "+1/0", "above_valence_band_eV": 0.11, "below_conduction_band_eV": 0.01, "kind": "shallow donor"}], "formation_energy_with_fermi_level_at_valence_band_top_eV": {"+1": 4.05, "0": 4.16, "-1": 4.64}, "formation_energy_with_fermi_level_in_mid_gap_eV": 4.11, "growth_for_these_energies": {"favours_the_defect": "most", "chemical_potentials_from_elements_at_0_K_eV": {"C": 0.0, "Sb": -0.47}, "in_equilibrium_with": ["elemental C", "solid RhSb from the Materials Project"]}}, "ground_state": {"method": "r²SCAN", "program": "our DFT code", "energy_above_hull_meV_per_atom": 0, "magnetic_order": "none"}, "notes_on_the_results": {"notes": ["Charges from +1 to −1 were calculated, in a supercell of 48 atoms whose images lie 9.7 Å apart. There, at one mean-value k-point, away from Γ, VASP relaxed ten defect structures with PBEsol, and then, with r²SCAN, the best at each charge that the defect held. A relaxation stops, often at its first step in the second functional, once it is predicted to gain under 4 meV more in the first or 8 meV in the second, and that gain is counted. One that runs out of steps may have up to 50 meV left. The size correction (after Kumagai and Oba) uses a static permittivity of 32 to 35 by axis, from our DFT code's perturbation theory with r²SCAN. That functional gives this crystal a direct gap of only 0.18 eV, so the permittivity is a rough one, from a coarse k-mesh that avoids the points of high symmetry. Of two sites it is on the one that is lowest at a charge of −1, by 0.06 eV in PBEsol. Its other charges were started only there, and on another site its levels may differ.", "Aligned by the mean electrostatic potential, HSE06's valence-band top lies 0.16 eV below r²SCAN's, and its conduction-band bottom 0.11 eV below r²SCAN's, whose gap is 0.07 eV with the supercell's settings. Spin–orbit coupling is left out, and may narrow that gap by up to a few tenths of an eV. Unless it is said below, a deep level stays put while those edges move, so its depth changes by that edge's shift.", "The level (+1/0) is shallow: no deeper state of its electron was found by a search that began in PBEsol, and a hydrogen-like model with a calculated band mass of 0.51 free-electron masses binds it by under 0.01 eV. No negative state was found to be stable in the gap (though the crossing (+1/−1) lies only 0.18 eV inside the conduction band).", "At a charge of +1, it has 3 Rh at 2.02 to 2.09 Å, where Sb had 3 Rh at 2.61 Å and 1 Sb at 2.87 Å (of which 1 Sb is now 3.68 Å away), and lies 0.6 Å off the site.", "At a charge of −1 it or the atoms near it can rearrange, but the best such structure that was found misses being stable by 0.36 eV where it comes nearest: it has 3 Rh at 2.07 to 2.49 Å and 1 Sb at 2.73 Å, where Sb had 3 Rh at 2.61 Å and 1 Sb at 2.87 Å, and lies 0.3 Å off the site.", "The level (+1/0) lies so near the valence-band top that the charge +1 may not be stable. Only the nearest neighbours are listed, so longer bonds may be left out.", "The remaining notes are on the crystal's structure and ground state.", "In r²SCAN, a gap as narrow as this crystal's is often half the real one, or less."]}, "run_times": {"this_property": ["Our DFT code, r²SCAN single point, 2 runs (12 atoms): 11 s (32 k-points) and 26 s (144 k-points) on 4 vCPUs (AMD EPYC).", "Our DFT code, r²SCAN single point with band energies, 2 runs (12 atoms, 96 k-points): 9 s (bands at 56 k-points) and 18 s (bands at 155 k-points) on 16 vCPUs (AMD EPYC).", "Our DFT code, r²SCAN single point with band energies, 3 runs (12 atoms): from 13 s (72 k-points, bands at 4 k-points) to 20 s (96 k-points, bands at 20 k-points) on 4 vCPUs (AMD EPYC), summing to 51 s.", "Our DFT code, HSE06 single point with band energies, 3 runs (12 atoms, 64 k-points): from 4.1 min (bands at 5 k-points) to 5.5 min (bands at 7 k-points) on 16 vCPUs (AMD EPYC), summing to 14 min.", "Our DFT code, r²SCAN DFPT permittivity and Born charges with their ground state (12 atoms, 36 k-points): 4.1 min on 16 vCPUs (AMD EPYC).", "Our DFT code, r²SCAN DFPT Γ-point phonons with their ground state (12 atoms, 36 k-points): 15 min on 16 vCPUs (AMD EPYC).", "pydefect, finite-size charge corrections, 9 runs: 2 to 3 s each on 4 vCPUs, summing to 21 s.", "Its runs, timed or not, include those on the perfect crystal, and any on an element, but not those behind its hull of competing phases."]}}